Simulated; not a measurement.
{"formula": "Sr2SnO4", "space_group": "P4_2/ncm", "property": "quasiparticle band gap", "method": {"name": "G₀W₀ from r²SCAN, without phonons or spin–orbit coupling, but for the values that name the coupling", "program": "dft", "known_error": "In our tests on 25 oxides such as SnO₂, CaO and LaAlO₃, G₀W₀ from r²SCAN missed 12 measured band gaps by 0.4 eV on average, either way, and lay 0.3 above 13 edges of absorption."}, "notes": ["For the gap with spin–orbit coupling, each band edge is moved as the coupling moves it in r²SCAN.", "Excitons absorb light below this gap: by some tens of meV in a covalent semiconductor, by up to several tenths of an eV in an oxide, and by 1 to 4 eV where molecular ions or separate groups, such as NO₂⁻ or VO₄³⁻, hold them.", "The DFT code gives the quasiparticle levels, and our own scripts extrapolate them in plane waves and k-points and interpolate them onto a denser mesh of k-points."], "values": {"band_gap_eV": 5.22, "gap_type": "direct", "valence_top_at": "Γ", "conduction_bottom_at": "Γ", "least_direct_gap_eV": 5.22, "numerical_error_eV": 0.07, "quasiparticle_weight_at_valence_top": 0.77, "quasiparticle_weight_at_conduction_bottom": 0.84, "gap_between_the_same_states_in_r²SCAN_eV": 3.62, "gap_between_the_same_states_with_bare_exchange_eV": 12.7, "band_gap_with_spin_orbit_eV": 5.22, "least_direct_gap_with_spin_orbit_eV": 5.22}, "measured": ["Measured on Sr2SnO4 (Cmce): optical gap 4.6 eV (roughly, at an unstated temperature, by optical absorption)."], "structure": {"origin_choice": 2, "cell": {"a": 5.772, "c": 12.503}, "sites": [["Sr", "8i", 0.0116, 0.0116, 0.1468], ["Sn", "4c", 0, 0, 0.5], ["O", "4a", 0.75, 0.25, 0], ["O", "4e", 0.25, 0.25, 0.4753], ["O", "8i", 0.0364, 0.0364, 0.6628]], "relaxed_in": "r²SCAN", "starting_structure": "a calculated one from the Materials Project"}, "ground_state": {"method": "r²SCAN", "program": "dft", "energy_above_hull_meV_per_atom": 0, "band_gap_eV": 3.62, "band_gap_with_spin_orbit_eV": 3.62, "magnetic_order": "none"}, "notes_on_the_results": {"notes": ["On 16 k-points, with the screening and the empty bands cut off at 100 eV, G₀W₀'s gap is an unconverged 4.91 eV. Extrapolating the mesh, from 8 and 16 points, changes that by −0.01 eV. Extrapolating the basis, by runs with harder PAW files and cutoffs of up to 260 eV on a coarser mesh, and by a remainder that is fitted to higher cutoffs in small cells, changes it by +0.32 eV. The numerical error is about ±0.07 eV, mostly from the basis.", "Spin–orbit coupling changes r²SCAN's gap by under 0.02 eV."]}, "run_times": {"this_property": ["G₀W₀@r²SCAN quasiparticle energies with their ground state, 3 runs (28 atoms): from 26 s (2 k-points, 1,062 bands, 100 eV screening cutoff) to 61 s (8 k-points, 1,062 bands, 100 eV screening cutoff) on 4 vCPUs (AMD EPYC), summing to 2.3 min.", "G₀W₀@r²SCAN quasiparticle energies with their ground state, 2 runs (28 atoms): 40 s (2 k-points, 2,137 bands, 165 eV screening cutoff) and 64 s (16 k-points, 1,062 bands, 100 eV screening cutoff) on 16 vCPUs.", "G₀W₀@r²SCAN quasiparticle energies with their ground state (28 atoms, 2 k-points, 4,098 bands, 260 eV screening cutoff): 65 s on 60 vCPUs (AMD EPYC).", "r²SCAN+SOC single point with band energies (28 atoms, 32 k-points, with a search for the band edges over many further k-points): 29 s on 16 vCPUs (AMD EPYC).", "Together these used 1.8 vCPU-hours."]}}